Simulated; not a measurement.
{"formula": "Sc5Mo2", "space_group": "I4/mmm", "property": "magnetic moments under pressure", "method": {"name": "r²SCAN, from cells of slightly less and more volume with the shape and atoms relaxed, at 0 K", "program": "dft", "known_error": "In our tests of r²SCAN on three strongly magnetic metals, the net moment's fall with pressure was within 12% of the measured one in two of them, but three times too small in YFe₂, and in 29 crystals whose d ln m/d ln V was 1 or more, another meta-GGA found no magnetic order in half, and typically differed by a factor of two in the rest."}, "notes": ["The remaining notes are on the crystal's structure and ground state.", "r²SCAN can give a metal moments that are too large, or that the real one lacks, and can choose the wrong order."], "caution": "The crystal's structure or ground state is in some doubt; see the notes after the results.", "values": {"log_moment_slope_with_log_volume": 0.21, "hydrostatic_bulk_modulus_GPa": 76.9}, "structure": {"cell": {"a": 3.235, "c": 29.313}, "sites": [["Sc", "2a", 0, 0, 0], ["Sc", "4e", 0, 0, 0.1659], ["Sc", "4e", 0, 0, 0.4207], ["Mo", "4e", 0, 0, 0.2735]], "relaxed_in": "r²SCAN", "starting_structure": "a calculated one from the Alexandria database"}, "ground_state": {"method": "r²SCAN", "program": "dft", "energy_above_hull_meV_per_atom": 50, "magnetic_order": "antiferromagnetic", "kind_of_order_is_decided_in_this_method": false}, "notes_on_the_results": {"notes": ["With 2% less and more volume (steps of 0.02 in ln V), and the shape and atoms relaxed, in the same magnetic order, the pressure changes by +1.59 and −1.49 GPa, which is a bulk modulus of 76.9 GPa. Each 1% of volume changes a by 0.25% and c by 0.50%.", "The integral of the spin density's size, which is 0.41 μB per atom, changes by −0.48% when squeezed and by +0.38% when stretched, so d ln m/d ln V is 0.21.", "The remaining notes are on the crystal's structure and ground state.", "The magnetic order is undecided, since the lowest states are too close to rank with confidence."]}, "run_times": {"this_property": ["r²SCAN relaxation in a fixed cell, 7 runs (14 atoms, 288 k-points, spin-polarised): from 16 s (2 steps) to 34 s (3 steps) on 16 vCPUs (AMD EPYC), summing to 2.6 min."]}}